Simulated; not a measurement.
{"subject": "A step of wet etching: the Ti–O bond of TiF₃–OSi(OH)₃, attacked in water by HCl, with 3 further water molecules", "context": "The cluster is a free molecule that stands for one site of a silicate of Ti, with no lattice to hold it. A metal starts with at most four neighbours here, fewer than it has in many solids, and so may react far more easily than its film. Its levels include its uptake of water, which is taken to be fast, so they aren't like for like with a nonmetal's. It can take up only the case's own few waters, which it shares with any second metal, so it may still have too few. The etchant is met in hydrochloric acid and the SC-2 clean. Clusters and etchants are crossed systematically, so this needn't be a workable etch, and one step's rate isn't a film's etch rate.", "cluster_smiles": "O[Si](O)(O)[O:2][Ti:1]([F])([F])[F]", "etchant_smiles": "[ClH:3]", "numbered_atoms": "1 is the centre, 2 leaves it, and 3 or an atom like it attacks. Protons on N, O, S and halogens are free to move, so the names are of the starting forms.", "total_charge": 0, "method": {"search": "A learned potential (OrbMol-v2), with a correction for the solvent that we fitted to DFT, searched at random for the complexes, intermediates and saddles, with protons passing directly or by way of the other molecules. It kept only paths on which the named etchant breaks the named bond, though a water may bind the centre too, and which leave the cluster's other bonds whole. So an attack by another of the molecules, on another bond or on a capping group may be faster. It also left out structures with a further bridge to a metal, which can be much lower. Most of that search ran on a quicker network that we taught to copy the potential, which then refined the lowest. A second search tried more of the waters on each metal, and other ways of sharing them and their protons, at the minima and saddles of the likelier paths, and a third did so again at those that then seemed to decide the barrier. DFT converged those that seemed clearly lower, and ωB97M-V chose among them. B3LYP-D4 binds each of a metal's ligands about 10 kJ/mol more weakly than ωB97M-V. That, and its liking for H₃O⁺, were then allowed for in choosing those forms, the paths and the side wells. All structures are closed shells, so no path by way of radicals, or of the solid's own electrons and holes, was searched.", "structures_and_vibrations": "B3LYP-D4 in PySCF, in a C-PCM continuum of water with SMD's radii (but at least 2 Å for metals), then converged the lowest candidates, followed each saddle downhill to both its ends by relaxations in short steps, and gave the vibrations, by differences of its forces. Its basis is def2-SVP on H to F, and def2-TZVP on heavier atoms without the main groups' f functions, with diffuse functions on N, chalcogens and halogens. Every structure, vibration and energy here is from DFT or beyond. ", "energies": "Final energies are single points by PySCF, in the def2-TZVPD basis with density fitting, in SMD's continuum of water at 25 °C, with SMD18's radii for Br and I and at least 2 Å for each metal. Elements past Kr have def2's scalar-relativistic core potentials, and there is no other relativity, no spin–orbit coupling and no counterpoise correction. The second continuum is C-PCM, with 1.2 times the van der Waals radii (1.32 Å for H, and at least 2.4 Å for metals) and no surface tensions. The values in a vacuum are on the same structures. There most ions with two or more negative charges don't bind their last electrons, which only the basis holds in. CCSD(T) is a composite estimate of its basis limit in a vacuum, with ωB97M-V's solvation energy added: Hartree–Fock in quadruple zeta, MP2's correlation extrapolated from triple and quadruple zeta (both by PySCF), and Psi4's DLPNO-CCSD(T) less its local MP2 in triple zeta, with its normal cut-offs, but for a tight one on pairs and looser ones on triples. The bases are jun-cc-pV(n+d)Z for H, B to F and Al to Cl, cc-pwCVnZ for the d block, and aug-cc-pwCVnZ less its highest diffuse shell for the heavier p block, with core potentials from Cu on. The d block's outer cores and the heavier p block's d shells are correlated, and other cores are frozen. On 14 small reactions of ours, the local approximation was 0.014 eV (0.6% of their mean size) from canonical CCSD(T) on average, and at most 0.04 eV (3%), and bound every complex a little too weakly.", "charges_and_bond_orders": "Charges, Wiberg's bond orders (both in intrinsic atomic orbitals) and frontier levels are ωB97M-V's in SMD. Atoms are numbered by their lines in that point's own structure, and angles are in degrees.", "free_energies": "A free energy adds to each method's energy the zero-point and thermal terms of a rigid rotor and harmonic oscillator, with Grimme's free-rotor entropy for soft modes, at 1 mol/L. Each state is the lowest arrangement that was found for it, with no symmetry number or entropy of conformers, so values are for one bond. Changes of conformer and of hydrogen bonds, the moves of protons away from an intermediate's centre or within the reactants' and products' complexes, and a metal's uptake of water are all taken to be fast.", "barriers_and_rates": "The barrier is the largest rise in free energy along the path, from the separate reactants, their complex, or any intermediate that is reached before that rise's top. B3LYP-D4, with estimated thermal terms, judges which minima off the path are so reached. But where such a minimum seemed deep enough to raise the barrier, and its way in lay within about 30 kJ/mol of that top, ωB97M-V at 25 °C settles it for all methods. Every method's barrier is along the path that is lowest by ωB97M-V, which needn't be its own lowest. Rates are Eyring's, with no tunnelling or recrossing. The continuum is that of pure water at 25 °C at every temperature, which is a rough stand-in for a hot or concentrated bath, and its own entropy is counted in the energy. Bringing molecules together costs a gas's entropy here, so a barrier from the separate reactants probably grows too fast with temperature, by roughly 15 kJ/mol in 100 K, and these rates give no reliable activation energy."}, "known_errors": "These calculations missed their check against measurements, in every method. On 31 measured rates of molecules in water, ωB97M-V's barriers are 13 kJ/mol (17%) off on average, which is over a hundredfold in rate. It orders 49 of 53 clearly different pairs of molecules' rates rightly, but its differences are about as far off as the measured ones are large. Against 19 etch rates of Si, Ge and their compounds, each taken as one site's barrier, it's 27 kJ/mol (30%) off, and orders only 16 of 21 clear pairs rightly, so it doesn't predict selectivities. Its 22 activation energies are 30 kJ/mol (51%) too low on average. No molecule tested an oxidation, fluoride's attack on Si, or any bond of Si or Ge but Si–O, and nothing tested HfO₂, ZrO₂, a low-k film or any III–V compound but AlN. For metals, ωB97M-V's barriers are 15 kJ/mol (29%) too low on average for eight exchanges on dissolved Al and Ga. Against nine etch rates of metals' oxides they are 44 (54%) too low, and order only 8 of 14 clear pairs rightly. In our own tests, three new searches in place of the one, with an earlier and less thorough way of following them up, moved 102 barriers by 4 kJ/mol (6%) on average, 13 of them by over 10, and by at most 26. Converging and vibrating the structures again in a triple-zeta basis on every atom moved 21 smaller cases' barriers by 1.2 kJ/mol (1.4%) on average, and by at most 4. The forces leave out the grid's response. Adding it, on a finer grid, moved 34 structures' free energies by 0.3 kJ/mol on average (0.4% of a typical barrier), and by at most 3.", "separate_reactants": {"about": "The zero of every level is the cluster alone at 1 mol/L, and the etchant together with its waters at 1 mol/L, each in the continuum. That leaves out the coming together of Cl⁻ and H₃O⁺ from a dilute bath, whose free energy is +22 kJ/mol by ωB97M-V at 1 mol/L, from three waters round each. Its metal has taken up no more water there, so the other levels include any that it then binds.", "cluster": {"centre": "Ti6", "centre's_charge": 1.73, "centre's_neighbours": [{"atoms": "Ti6–O5", "group": "O(Si), which leaves", "length_ang": 1.76, "bond_order": 1.07, "charge": -0.83, "hydrogen_bonds_accepted": 0}, {"atoms": "Ti6–F7", "group": "F", "length_ang": 1.775, "bond_order": 0.85, "charge": -0.47, "hydrogen_bonds_accepted": 0, "angle_from_the_leaving_atom": 109}, {"atoms": "Ti6–F8", "group": "F", "length_ang": 1.775, "bond_order": 0.85, "charge": -0.47, "hydrogen_bonds_accepted": 0, "angle_from_the_leaving_atom": 109}, {"atoms": "Ti6–F9", "group": "F", "length_ang": 1.776, "bond_order": 0.85, "charge": -0.47, "hydrogen_bonds_accepted": 0, "angle_from_the_leaving_atom": 109}], "highest_filled_eV": -11.649, "lowest_empty_eV": -0.108}, "etchant_with_its_waters": {"molecules": "Cl⁻ + H₃O⁺ + 2 H₂O", "highest_filled_eV": -9.665}}, "mechanism": "binding first: the metal takes a new group, beside its waters or in place of one, and the bond breaks afterwards", "lowest_path_found": [{"point": "the reactants' complex", "molecules": "SiTiH₇O₆F₃ + Cl⁻ + H₃O⁺", "free_energy_at_25_C_kJ_per_mol": {"ωB97M-V": -37.4, "PBE0-D3(BJ)": -24.9, "r²SCAN-D4": -36.1, "LC-ωPBE-D3(BJ)": -26.0, "ωB97M-V in C-PCM": -44.6}, "energy_without_thermal_terms_by_ωB97M-V_kJ_per_mol": -104.3, "centre": "Ti6", "centre's_charge": 1.62, "centre's_neighbours": [{"atoms": "Ti6–O5", "group": "O(Si), which leaves", "length_ang": 1.8, "bond_order": 1.0, "charge": -0.84, "hydrogen_bonds_accepted": 0}, {"atoms": "Ti6–F7", "group": "F", "length_ang": 1.806, "bond_order": 0.81, "charge": -0.49, "hydrogen_bonds_accepted": 0, "angle_from_the_leaving_atom": 99}, {"atoms": "Ti6–F8", "group": "F", "length_ang": 1.89, "bond_order": 0.58, "charge": -0.54, "hydrogen_bonds_accepted": 1, "angle_from_the_leaving_atom": 97}, {"atoms": "Ti6–F9", "group": "F", "length_ang": 1.82, "bond_order": 0.76, "charge": -0.51, "hydrogen_bonds_accepted": 0, "angle_from_the_leaving_atom": 101}, {"atoms": "Ti6–O11", "group": "OH₂", "length_ang": 2.21, "bond_order": 0.28, "charge": -0.71, "hydrogen_bonds_accepted": 0, "angle_from_the_leaving_atom": 173}, {"atoms": "Ti6–O12", "group": "OH₂", "length_ang": 2.167, "bond_order": 0.31, "charge": -0.71, "hydrogen_bonds_accepted": 0, "angle_from_the_leaving_atom": 91}]}, {"point": "saddle 1", "what": "Between the two ends of its descents, Ti6–Cl10 forms.", "unstable_mode_per_cm": "52i", "that_mode_mostly_changes": ["Ti6–Cl10"], "free_energy_at_25_C_kJ_per_mol": {"ωB97M-V": 1.1, "PBE0-D3(BJ)": 7.6, "r²SCAN-D4": -2.4, "LC-ωPBE-D3(BJ)": 8.5, "ωB97M-V in C-PCM": -8.2}, "energy_without_thermal_terms_by_ωB97M-V_kJ_per_mol": -67.7, "centre": "Ti6", "centre's_charge": 1.64, "centre's_neighbours": [{"atoms": "Ti6–O5", "group": "O(Si), which leaves", "length_ang": 1.817, "bond_order": 0.93, "charge": -0.88, "hydrogen_bonds_accepted": 0}, {"atoms": "Ti6–F7", "group": "F", "length_ang": 1.775, "bond_order": 0.88, "charge": -0.46, "hydrogen_bonds_accepted": 0, "angle_from_the_leaving_atom": 107}, {"atoms": "Ti6–F8", "group": "F", "length_ang": 1.836, "bond_order": 0.71, "charge": -0.5, "hydrogen_bonds_accepted": 1, "angle_from_the_leaving_atom": 94}, {"atoms": "Ti6–F9", "group": "F", "length_ang": 1.812, "bond_order": 0.76, "charge": -0.51, "hydrogen_bonds_accepted": 0, "angle_from_the_leaving_atom": 143}, {"atoms": "Ti6–Cl10", "group": "Cl", "length_ang": 3.52, "bond_order": 0.07, "charge": -0.71, "hydrogen_bonds_accepted": 2, "angle_from_the_leaving_atom": 73}, {"atoms": "Ti6–O11", "group": "OH₂", "length_ang": 2.11, "bond_order": 0.36, "charge": -0.69, "hydrogen_bonds_accepted": 0, "angle_from_the_leaving_atom": 84}]}, {"point": "intermediate 1", "what": "an intermediate with the bond whole, and a new group other than water on the metal", "molecules": "SiTiH₅O₅ClF₃⁻ + H₃O⁺ + H₂O", "free_energy_at_25_C_kJ_per_mol": {"ωB97M-V": -32.5, "PBE0-D3(BJ)": -21.5, "r²SCAN-D4": -31.3, "LC-ωPBE-D3(BJ)": -22.6, "ωB97M-V in C-PCM": -37.7}, "energy_without_thermal_terms_by_ωB97M-V_kJ_per_mol": -99.4, "centre": "Ti6", "centre's_charge": 1.54, "centre's_neighbours": [{"atoms": "Ti6–O5", "group": "O(Si), which leaves", "length_ang": 1.812, "bond_order": 0.97, "charge": -0.85, "hydrogen_bonds_accepted": 0}, {"atoms": "Ti6–F7", "group": "F", "length_ang": 1.824, "bond_order": 0.76, "charge": -0.52, "hydrogen_bonds_accepted": 0, "angle_from_the_leaving_atom": 101}, {"atoms": "Ti6–F8", "group": "F", "length_ang": 1.894, "bond_order": 0.58, "charge": -0.55, "hydrogen_bonds_accepted": 1, "angle_from_the_leaving_atom": 97}, {"atoms": "Ti6–F9", "group": "F", "length_ang": 1.817, "bond_order": 0.78, "charge": -0.5, "hydrogen_bonds_accepted": 0, "angle_from_the_leaving_atom": 98}, {"atoms": "Ti6–Cl10", "group": "Cl", "length_ang": 2.535, "bond_order": 0.45, "charge": -0.59, "hydrogen_bonds_accepted": 2, "angle_from_the_leaving_atom": 89}, {"atoms": "Ti6–O11", "group": "OH₂", "length_ang": 2.194, "bond_order": 0.28, "charge": -0.7, "hydrogen_bonds_accepted": 0, "angle_from_the_leaving_atom": 173}]}, {"point": "saddle 2", "what": "Between the two ends of its descents, H17 moves from O13 to O5.", "unstable_mode_per_cm": "515i", "that_mode_mostly_changes": ["O5–H17", "O13–H17"], "free_energy_at_25_C_kJ_per_mol": {"ωB97M-V": -25.5, "PBE0-D3(BJ)": -13.5, "r²SCAN-D4": -26.9, "LC-ωPBE-D3(BJ)": -17.7, "ωB97M-V in C-PCM": -29.1}, "energy_without_thermal_terms_by_ωB97M-V_kJ_per_mol": -83.6, "centre": "Ti6", "centre's_charge": 1.55, "centre's_neighbours": [{"atoms": "Ti6–O5", "group": "O(Si), which leaves", "length_ang": 2.038, "bond_order": 0.46, "charge": -0.92, "hydrogen_bonds_accepted": 1}, {"atoms": "Ti6–F7", "group": "F", "length_ang": 1.823, "bond_order": 0.76, "charge": -0.49, "hydrogen_bonds_accepted": 1, "angle_from_the_leaving_atom": 88}, {"atoms": "Ti6–F8", "group": "F", "length_ang": 1.815, "bond_order": 0.8, "charge": -0.49, "hydrogen_bonds_accepted": 0, "angle_from_the_leaving_atom": 177}, {"atoms": "Ti6–F9", "group": "F", "length_ang": 1.812, "bond_order": 0.78, "charge": -0.49, "hydrogen_bonds_accepted": 0, "angle_from_the_leaving_atom": 88}, {"atoms": "Ti6–Cl10", "group": "Cl", "length_ang": 2.399, "bond_order": 0.63, "charge": -0.53, "hydrogen_bonds_accepted": 1, "angle_from_the_leaving_atom": 87}, {"atoms": "Ti6–O11", "group": "OH₂", "length_ang": 2.116, "bond_order": 0.36, "charge": -0.7, "hydrogen_bonds_accepted": 0, "angle_from_the_leaving_atom": 88}], "other_changing_bonds": [{"atoms": "O5–H17", "length_ang": 1.243, "bond_order": 0.37}, {"atoms": "O13–H17", "length_ang": 1.176, "bond_order": 0.45}]}, {"point": "intermediate 2", "what": "an intermediate with the bond whole, and a new group other than water on the metal", "molecules": "SiTiH₆O₅ClF₃ + 2 H₂O", "free_energy_at_25_C_kJ_per_mol": {"ωB97M-V": -32.3, "PBE0-D3(BJ)": -17.5, "r²SCAN-D4": -30.2, "LC-ωPBE-D3(BJ)": -21.2, "ωB97M-V in C-PCM": -41.2}, "energy_without_thermal_terms_by_ωB97M-V_kJ_per_mol": -90.7, "centre": "Ti6", "centre's_charge": 1.52, "centre's_neighbours": [{"atoms": "Ti6–O5", "group": "OH(Si), which leaves", "length_ang": 2.141, "bond_order": 0.33, "charge": -0.86, "hydrogen_bonds_accepted": 0}, {"atoms": "Ti6–F7", "group": "F", "length_ang": 1.843, "bond_order": 0.7, "charge": -0.52, "hydrogen_bonds_accepted": 1, "angle_from_the_leaving_atom": 83}, {"atoms": "Ti6–F8", "group": "F", "length_ang": 1.825, "bond_order": 0.76, "charge": -0.51, "hydrogen_bonds_accepted": 0, "angle_from_the_leaving_atom": 84}, {"atoms": "Ti6–F9", "group": "F", "length_ang": 1.796, "bond_order": 0.85, "charge": -0.46, "hydrogen_bonds_accepted": 0, "angle_from_the_leaving_atom": 175}, {"atoms": "Ti6–Cl10", "group": "Cl", "length_ang": 2.287, "bond_order": 0.86, "charge": -0.42, "hydrogen_bonds_accepted": 0, "angle_from_the_leaving_atom": 90}, {"atoms": "Ti6–O11", "group": "OH₂", "length_ang": 2.125, "bond_order": 0.34, "charge": -0.7, "hydrogen_bonds_accepted": 0, "angle_from_the_leaving_atom": 85}], "imaginary_modes_counted_as_real_per_cm": ["11i"]}, {"point": "held point 1", "what": "No lower saddle was found for this part, in which Ti6–O5 breaks. In its place this is the structure relaxed with O5–Ti6 held apart, from which DFT falls to the bonded side when it's let go.", "force_left_on_that_bond_eV_per_ang": 0.05, "free_energy_at_25_C_kJ_per_mol": {"ωB97M-V": 5.8, "PBE0-D3(BJ)": 13.0, "r²SCAN-D4": 5.4, "LC-ωPBE-D3(BJ)": 12.8, "ωB97M-V in C-PCM": 4.1}, "energy_without_thermal_terms_by_ωB97M-V_kJ_per_mol": -52.9, "centre": "Ti6", "centre's_charge": 1.55, "centre's_neighbours": [{"atoms": "Ti6–O5", "group": "OH(Si), which leaves", "length_ang": 3.638, "bond_order": 0, "charge": -0.92, "hydrogen_bonds_accepted": 0}, {"atoms": "Ti6–F7", "group": "F", "length_ang": 1.801, "bond_order": 0.8, "charge": -0.49, "hydrogen_bonds_accepted": 0, "angle_from_the_leaving_atom": 68}, {"atoms": "Ti6–F8", "group": "F", "length_ang": 1.808, "bond_order": 0.81, "charge": -0.49, "hydrogen_bonds_accepted": 0, "angle_from_the_leaving_atom": 93}, {"atoms": "Ti6–F9", "group": "F", "length_ang": 1.799, "bond_order": 0.8, "charge": -0.49, "hydrogen_bonds_accepted": 0, "angle_from_the_leaving_atom": 70}, {"atoms": "Ti6–Cl10", "group": "Cl", "length_ang": 2.23, "bond_order": 0.98, "charge": -0.36, "hydrogen_bonds_accepted": 0, "angle_from_the_leaving_atom": 169}, {"atoms": "Ti6–O11", "group": "OH₂", "length_ang": 2.033, "bond_order": 0.45, "charge": -0.7, "hydrogen_bonds_accepted": 0, "angle_from_the_leaving_atom": 72}]}, {"point": "the products' complex", "molecules": "TiH₄O₂ClF₃ + SiH₄O₄ + H₂O", "free_energy_at_25_C_kJ_per_mol": {"ωB97M-V": -32.4, "PBE0-D3(BJ)": -17.5, "r²SCAN-D4": -27.6, "LC-ωPBE-D3(BJ)": -21.8, "ωB97M-V in C-PCM": -43.2}, "energy_without_thermal_terms_by_ωB97M-V_kJ_per_mol": -97.9, "centre": "Ti6", "centre's_charge": 1.55, "centre's_neighbours": [{"atoms": "Ti6–O5", "group": "OH(Si), which leaves", "length_ang": 4.19, "bond_order": 0, "charge": -0.88, "hydrogen_bonds_accepted": 1}, {"atoms": "Ti6–F7", "group": "F", "length_ang": 1.804, "bond_order": 0.82, "charge": -0.48, "hydrogen_bonds_accepted": 0}, {"atoms": "Ti6–F8", "group": "F", "length_ang": 1.799, "bond_order": 0.83, "charge": -0.47, "hydrogen_bonds_accepted": 0}, {"atoms": "Ti6–F9", "group": "F", "length_ang": 1.817, "bond_order": 0.77, "charge": -0.5, "hydrogen_bonds_accepted": 0}, {"atoms": "Ti6–Cl10", "group": "Cl", "length_ang": 2.349, "bond_order": 0.72, "charge": -0.51, "hydrogen_bonds_accepted": 0}, {"atoms": "Ti6–O11", "group": "OH₂", "length_ang": 2.114, "bond_order": 0.36, "charge": -0.72, "hydrogen_bonds_accepted": 0}, {"atoms": "Ti6–O13", "group": "OH₂", "length_ang": 2.153, "bond_order": 0.33, "charge": -0.71, "hydrogen_bonds_accepted": 0}]}], "barrier": {"at_25_C_kJ_per_mol": {"ωB97M-V": 43.2, "PBE0-D3(BJ)": 37.9, "r²SCAN-D4": 41.5, "LC-ωPBE-D3(BJ)": 38.8, "ωB97M-V in C-PCM": 48.7}, "range_over_the_methods_kJ_per_mol": 10.8, "that_range_as_percent_of_ωB97M-V's_barrier": 25, "by_ωB97M-V_it_runs": "from the reactants' complex to held point 1", "its_parts_by_ωB97M-V_kJ_per_mol": {"energy_in_a_vacuum": 83.3, "the_continuum": -31.9, "zero_point_energy": -5.3, "thermal_enthalpy": 1.5, "minus_T_times_entropy": -4.5}, "the_same_rise_by_the_structures'_B3LYP-D4_kJ_per_mol": 35.5}, "rates": [{"celsius": 25, "barrier_by_ωB97M-V_kJ_per_mol": 43.2, "log10_of_the_rate_per_second_with_1_mol_per_L_of_etchant_with_its_parts_together": {"ωB97M-V": 5.2, "PBE0-D3(BJ)": 6.2, "r²SCAN-D4": 5.5, "LC-ωPBE-D3(BJ)": 6.0, "ωB97M-V in C-PCM": 4.3}}, {"celsius": 80, "barrier_by_ωB97M-V_kJ_per_mol": 42.7, "log10_of_the_rate_per_second_with_1_mol_per_L_of_etchant_with_its_parts_together": {"ωB97M-V": 6.5, "PBE0-D3(BJ)": 7.3, "r²SCAN-D4": 6.8, "LC-ωPBE-D3(BJ)": 7.2, "ωB97M-V in C-PCM": 5.7}}], "net_reaction": {"about": "That bond's reaction with the neutral reagent, between separate molecules in the continuum with no explicit water, each at 1 mol/L but for water, which is pure. Against eight measured equilibria, ωB97M-V's net reactions are 28 kJ/mol (109%) too favourable for the four in which HF replaces a borate's OH, and 6 (47%) off on average for the rest.", "smiles": "Cl + O[Si](O)(O)[O][Ti]([F])([F])[F] >> O[Si](O)(O)O + [F][Ti]([F])([F])[Cl]", "free_energy_at_25_C_kJ_per_mol": {"ωB97M-V": 1.2, "PBE0-D3(BJ)": -2.5, "r²SCAN-D4": -5.1, "LC-ωPBE-D3(BJ)": 6.2, "CCSD(T)": -3.1, "ωB97M-V in C-PCM": 6.1}, "energy_without_thermal_terms_by_ωB97M-V_kJ_per_mol": 5.4}, "starts_in_the_search": 11080, "doubts": ["Some of these results are doubtful; see the notes after them."], "series": ["MF₃–OSi(OH)₃, in which what changes is the element M", "TiF₃–OSi(OH)₃ with each etchant"], "structures_ang": {"the separate cluster": ["O -1.096 0.666 -1.895", "Si -1.030 0.246 -0.325", "O -1.515 1.604 0.430", "O -1.903 -1.079 0.053", "O 0.498 -0.165 0.115", "Ti 2.173 -0.398 0.604", "F 3.035 -1.294 -0.663", "F 2.939 1.186 0.841", "F 2.221 -1.313 2.125", "H -0.870 0.013 -2.575", "H -1.592 1.612 1.396", "H -2.860 -1.077 -0.107"], "the reactants' complex": ["O 0.977 -0.094 -2.652", "Si 1.643 -0.662 -1.284", "O 2.561 0.495 -0.523", "O 2.521 -1.942 -1.761", "O 0.536 -1.030 -0.151", "Ti -0.814 -1.078 1.039", "F -0.019 -2.070 2.322", "F -0.444 0.569 1.889", "F -1.825 -2.421 0.342", "Cl -0.644 2.481 -1.807", "O -2.563 -0.902 2.378", "O -2.027 0.178 -0.244", "O 1.028 2.255 0.637", "H 0.443 0.730 -2.561", "H 3.331 0.866 -0.985", "H 2.993 -2.474 -1.102", "H -2.558 -0.301 -0.901", "H 0.459 1.677 1.234", "H -2.796 -0.010 2.684", "H 1.750 1.641 0.268", "H -1.601 0.929 -0.733", "H -3.394 -1.311 2.083", "H 0.443 2.474 -0.171"], "saddle 1": ["O 1.934 2.210 0.430", "Si 0.542 1.540 -0.077", "O -0.388 1.539 1.267", "O -0.141 2.325 -1.350", "O 0.738 0.034 -0.669", "Ti 0.189 -1.353 -1.705", "F 1.517 -1.731 -2.821", "F 0.505 -2.622 -0.416", "F -1.279 -2.233 -2.301", "Cl -2.502 -0.493 0.394", "O -0.616 0.176 -2.915", "O 0.570 -0.197 3.232", "O -0.560 -2.048 1.998", "H 2.649 2.375 -0.203", "H -1.218 1.008 1.149", "H -0.435 3.247 -1.290", "H 0.014 -2.390 1.271", "H -0.591 1.098 -2.557", "H -1.469 0.046 -3.361", "H 1.541 -0.237 3.217", "H 0.325 0.564 2.656", "H -0.019 -1.308 2.539", "H -1.308 -1.549 1.513"], "intermediate 1": ["O -0.199 -1.979 1.531", "Si -1.469 -1.498 0.591", "O -2.438 -2.796 0.445", "O -2.321 -0.266 1.238", "O -0.773 -1.017 -0.797", "Ti -0.009 0.195 -1.906", "F -1.460 0.727 -2.873", "F 1.714 0.193 -1.119", "F 0.551 -0.951 -3.200", "Cl -0.611 2.018 -0.251", "O 0.937 1.825 -3.030", "O 2.015 -0.587 1.319", "O 1.289 1.621 2.291", "H -0.361 -2.389 2.395", "H -3.339 -2.684 0.104", "H -2.001 0.626 0.992", "H 1.758 0.304 1.805", "H 1.706 2.267 -2.634", "H 0.366 2.529 -3.380", "H 1.222 -1.200 1.445", "H 2.012 -0.345 0.346", "H 0.650 1.872 1.588", "H 0.760 1.535 3.101"], "saddle 2": ["O -2.965 -0.962 1.059", "Si -2.267 0.372 0.426", "O -3.150 0.942 -0.828", "O -2.258 1.395 1.701", "O -0.744 0.051 -0.112", "Ti 0.480 1.073 -1.381", "F -0.933 1.211 -2.525", "F 1.584 2.041 -2.447", "F 1.152 -0.520 -1.924", "Cl -0.117 3.064 -0.182", "O 1.993 0.942 0.092", "O 2.808 -1.526 0.769", "O 0.208 -1.998 0.749", "H -3.248 -1.668 0.459", "H -2.660 1.131 -1.648", "H -1.729 2.202 1.582", "H -0.246 -1.003 0.316", "H 2.351 0.051 0.357", "H 1.208 -1.916 0.762", "H 3.269 -1.640 1.617", "H 3.355 -1.982 0.107", "H 1.918 1.477 0.898", "H -0.011 -2.735 0.155"], "intermediate 2": ["O 0.345 2.343 0.011", "Si -1.019 1.535 -0.321", "O -1.600 2.254 -1.661", "O -2.150 1.588 0.852", "O -0.676 -0.071 -0.618", "Ti -0.605 -1.803 0.639", "F -0.800 -0.560 1.985", "F -0.012 -2.642 -0.869", "F -0.391 -3.212 1.732", "Cl -2.840 -2.141 0.287", "O 1.452 -1.322 0.873", "O 0.158 -0.688 -2.973", "O 2.041 1.130 1.758", "H 0.982 1.957 0.661", "H -2.471 1.996 -1.997", "H -2.014 0.987 1.605", "H -0.325 -0.284 -1.555", "H 1.703 -0.420 1.221", "H 1.810 1.267 2.692", "H 0.470 -1.600 -2.853", "H 0.939 -0.190 -3.266", "H 2.027 -1.504 0.112", "H 2.977 1.380 1.685"], "held point 1": ["O -2.630 -0.350 -2.865", "Si -1.454 -0.192 -1.732", "O -0.137 0.470 -2.421", "O -1.251 -1.726 -1.226", "O -1.894 0.824 -0.517", "Ti -0.067 0.627 2.623", "F 0.093 2.241 1.838", "F -1.490 1.200 3.579", "F -0.885 -0.937 2.274", "Cl 1.387 0.383 4.295", "O 1.189 0.052 1.131", "O 1.046 -2.392 0.115", "O 1.796 1.657 -0.882", "H -2.995 0.455 -3.260", "H 0.546 0.919 -1.868", "H -0.434 -1.977 -0.736", "H -2.559 0.521 0.119", "H 1.182 -0.880 0.770", "H 1.655 2.600 -0.694", "H 1.778 -2.659 -0.465", "H 0.955 -3.108 0.765", "H 1.476 0.676 0.403", "H 2.695 1.596 -1.247"], "the products' complex": ["O -2.416 0.866 -0.036", "Si -1.826 0.143 -1.357", "O -2.934 0.176 -2.548", "O -1.352 -1.369 -0.912", "O -0.469 0.856 -1.962", "Ti 2.528 -0.815 0.444", "F 4.156 -0.327 -0.160", "F 3.047 -2.368 1.190", "F 1.939 -1.520 -1.124", "Cl 2.707 0.448 2.416", "O 0.546 -1.177 1.085", "O -0.940 0.734 2.252", "O 1.739 0.999 -0.406", "H -1.905 0.853 0.812", "H -3.855 -0.058 -2.360", "H -1.033 -1.980 -1.595", "H -0.546 1.690 -2.451", "H 0.080 -0.493 1.635", "H 0.946 0.941 -1.001", "H -1.438 0.491 3.050", "H -0.472 1.554 2.482", "H -0.092 -1.399 0.364", "H 1.590 1.756 0.182"]}, "notes_on_the_results": {"doubts": ["The highest point of the climb is held point 1, and no saddle, so the barrier is only a rough one."]}, "run_times": ["search by a learned potential (OrbMol-v2) plus a model of solvation, 7 runs (11 to 23 atoms): 88 to 1,284 s each on 16 vCPUs (AMD EPYC, Intel Xeon).", "convergence of saddles, with the descents to their ends, by B3LYP-D4 in C-PCM water, in PySCF, 5 runs (23 atoms): 318 to 979 s each on 8 vCPUs (AMD EPYC, Intel Xeon).", "relaxation of the lowest candidates by B3LYP-D4 in C-PCM water, in PySCF, 7 runs (12 to 23 atoms): 265 to 824 s each on 8 vCPUs (AMD EPYC, Intel Xeon).", "vibrations by B3LYP-D4 in C-PCM water, in PySCF, 10 runs (12 to 23 atoms): 211 to 1,702 s each on 16 vCPUs (AMD EPYC, Intel Xeon).", "def2-TZVPD single points in PySCF, in four functionals in SMD water, and in ωB97M-V also in C-PCM and a vacuum, 9 runs (23 atoms): 449 to 979 s each on 8 vCPUs (AMD EPYC, Intel Xeon).", "relaxation of the lowest candidates by B3LYP-D4 in C-PCM water, in PySCF, 4 runs (2 to 11 atoms): 16 to 324 s each on 4 vCPUs (AMD EPYC).", "vibrations by B3LYP-D4 in C-PCM water, in PySCF, 4 runs (2 to 11 atoms): 7 to 170 s each on 4 vCPUs (AMD EPYC).", "search by a learned potential (OrbMol-v2) plus a model of solvation, 3 runs (2 to 9 atoms): 9 to 208 s each on 4 vCPUs (AMD EPYC).", "def2-TZVPD single points in PySCF, in four functionals in SMD water, and in ωB97M-V also in C-PCM and a vacuum, 5 runs (2 to 12 atoms): 9 to 465 s each on 4 vCPUs (AMD EPYC, Intel Xeon)."]}